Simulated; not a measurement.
{"material": "amorphous SiO₂/largely crystalline HfO₂ with an oxide layer of 50% P and 50% Zr", "family": "dipole layers between amorphous silica and largely crystalline hafnia", "design": {"dopant": "Zr", "codopant": "P", "share": 50}, "added_cations_1e14_per_cm2": {"P": 3.63, "Zr": 3.63}, "method": "Learned potentials made this structure. NEP89 quenched the two films, and PET-MAD relaxed them, and then, with every mass set to 25 u, melted the middle of the stack at 5000 K, held it at 3200 K for 4.5 ps, cooled it to 1400 K in 9 ps and then to 100 K, and relaxed it. r²SCAN at 500 eV (PAW, Γ point, dipole correction) then relaxed it for up to 12 steps, towards 0.12 eV/Å. Atoms tagged 0 stayed where the potentials put them, and those tagged 2 moved as one body. The undoped stacks' and crystalline oxides' values were calculated beforehand in the DFT code, with the same PAW files. A threshold shift is the vacuum step of a blank, which is the same stack with a layer of HfO₂, less this stack's. In trials with P alone, no chain of bonds joined the silica to the hafnia in 3 of 16 cells. The shift of such a cell is that of two separate faces with the oxide between them, and not of a bonded gate stack.", "check_against_measurements": "This method missed its check: for six elements, differences between mean shifts were 0.32 V off, where 0.25 was allowed and predicting no change gives 0.44. That supports a large change's direction, and not its size. The other quantities are unchecked. No measured shift was compared for P. No measured shift was compared for Zr.", "limits": "There is no silicon channel, gate metal or fixed charge, and the layer was put at the interface by hand. The potentials have no explicit long-range electrostatics. PET-MAD's energies favour large dipoles more than r²SCAN's do, so it probably exaggerates differences between layers. The slab's free faces can set its gap. The melt's height is fixed by an assumed volume for each oxide, which the added thickness mostly repeats.", "note": "This is one small glass. Its step scatters from glass to glass by 0.6 to 1.2 V, depending on the layer, so only the mean of many is a prediction. A state's shares are as the DFT code divides it among the atoms, and another division would give other shares.", "zero_of_the_shifts": "The blank only adds HfO₂ to HfO₂, which should shift nothing, yet its vacuum step lies 0.26 ± 0.05 V from that of the stack with no layer, for an unknown cause. So the zero of these shifts is unsure by about that much, and those from the blank were mostly more negative than the measured ones.", "threshold_shift_of_all_cells_V": {"mean": -0.347, "standard_error": 0.082, "cells": 127, "mean_from_the_stack_with_no_layer": -0.082}, "r2SCAN": {"vacuum_step_hafnia_less_silica_eV": -2.24, "slab_gap_eV": 3.127, "highest_filled_state_shares": {"O": 0.95, "Si": 0.0, "Hf": 0.01, "P": 0.04, "Zr": 0.0}, "lowest_empty_state_shares": {"O": 0.4, "Si": 0.0, "Hf": 0.6, "P": 0.0, "Zr": 0.0}, "threshold_shift_V": 0.596, "largest_force_left_eV_per_angstrom": 0.113, "dopants": {"P": {"effective_coordination_number": 3.89, "oxygen_bond_angstrom": 1.541, "share_of_its_oxygens_on_Si": 0.31, "share_of_its_oxygens_on_Hf": 0.31}, "Zr": {"effective_coordination_number": 5.21, "oxygen_bond_angstrom": 2.075, "share_of_its_oxygens_on_Si": 0.25, "share_of_its_oxygens_on_Hf": 0.55}}, "Si_O_Si_bridges": 43, "oxygens_on_one_Si": 10, "O_O_bonds": 0}, "structure_from_the_learned_potentials": {"cell_angstrom": [10.5, 10.5, 30.0], "elements": "O O O O O O Si Si Si O O O Si O Si Si Si Si O O O O O Si O O O Si O O Si O O O Si O O O Si O O Si O O O O O Si Si O Si O O O O O Si O O Si O Si O Si Si Si O O Si O O O O Hf Hf O Hf Hf O O Hf O O O Hf O O O O O O O Hf O Hf O O O O O Hf Hf O O O Hf Hf Hf O Hf O Hf O O O Hf O Hf O O O O O Hf O O O O O Hf O O Hf O Hf O O O Hf O O Hf Hf O O P O O O P Zr O O O Zr O O O P O P Zr O O O Zr O O O O", "tags": "11001100000011010001100001110101101101101100000100001011100001010101011112222112122221212122212121222122211211112112121221211112221211111111221211111111111111111111111111", "positions_angstrom": [[3.878, 5.47, 12.829], [3.863, 4.717, 10.468], [2.245, 6.961, 5.995], [9.739, 0.756, 5.208], [0.056, 1.277, 10.831], [6.685, 10.28, 10.42], [4.377, 3.445, 6.776], [8.325, 4.834, 6.557], [2.793, 5.748, 6.923], [3.972, 4.904, 6.144], [1.731, 2.239, 8.846], [9.006, 8.667, 5.536], [3.789, 1.321, 11.606], [0.739, 9.187, 12.127], [6.05, 4.673, 8.784], [7.45, 0.448, 11.695], [5.438, 9.182, 6.612], [8.047, 7.608, 6.333], [8.058, 1.578, 6.979], [2.342, 1.966, 11.367], [3.562, 7.186, 10.918], [2.16, 9.079, 7.746], [0.265, 2.458, 6.785], [9.608, 6.411, 8.568], [4.755, 3.789, 8.336], [7.064, 3.915, 9.789], [4.802, 7.853, 13.051], [10.376, 10.193, 11.152], [3.973, 8.956, 5.937], [8.827, 4.342, 11.89], [6.451, 1.424, 6.857], [7.557, 2.082, 11.553], [4.126, 1.78, 15.144], [10.213, 9.863, 7.415], [10.091, 5.056, 11.168], [0.579, 3.884, 10.621], [1.187, 9.284, 5.338], [5.608, 6.132, 9.348], [4.611, 4.314, 11.878], [9.506, 5.06, 7.669], [9.359, 5.978, 10.06], [3.036, 5.397, 16.589], [5.422, 9.258, 8.256], [1.712, 4.614, 7.395], [3.032, 2.526, 6.662], [6.487, 8.022, 6.206], [5.645, 2.652, 6.145], [4.018, 6.171, 9.701], [9.346, 2.083, 6.119], [3.34, 6.514, 8.236], [2.411, 8.58, 6.21], [6.914, 4.845, 7.403], [3.942, 0.311, 12.824], [8.411, 7.38, 7.942], [0.322, 9.473, 9.796], [8.868, 10.152, 11.679], [1.165, 2.374, 10.383], [0.404, 7.352, 8.339], [8.251, 6.157, 5.62], [1.647, 2.975, 7.417], [6.047, 0.08, 6.053], [0.751, 7.643, 12.628], [5.942, 1.275, 8.39], [7.424, 3.682, 11.361], [10.173, 9.781, 5.794], [5.522, 0.035, 9.336], [8.738, 3.546, 5.635], [4.244, 0.575, 10.203], [0.667, 8.96, 8.359], [6.218, 4.525, 12.088], [6.753, 0.169, 13.097], [3.642, 3.934, 16.214], [6.185, 6.234, 17.4], [2.077, 4.455, 23.259], [9.074, 4.448, 23.266], [0.325, 0.313, 22.968], [0.33, 7.038, 24.361], [7.415, 8.458, 20.64], [0.481, 6.206, 11.902], [7.328, 5.564, 22.981], [9.332, 0.207, 18.887], [7.328, 0.315, 22.975], [5.58, 5.894, 24.792], [0.31, 3.035, 22.777], [3.826, 1.785, 24.36], [8.77, 7.008, 20.744], [2.075, 0.645, 24.778], [5.795, 1.728, 20.795], [5.574, 3.083, 24.745], [2.088, 9.275, 21.231], [2.085, 8.338, 24.724], [3.844, 8.287, 22.772], [0.321, 1.786, 24.36], [2.306, 7.436, 13.092], [3.835, 7.04, 24.36], [0.334, 10.411, 17.464], [9.081, 8.335, 24.738], [2.69, 1.723, 17.133], [2.081, 5.898, 24.784], [2.069, 3.085, 24.727], [5.58, 9.7, 23.256], [0.312, 8.298, 20.582], [9.077, 0.64, 24.785], [3.83, 0.315, 22.966], [5.585, 8.336, 24.735], [7.296, 3.091, 20.63], [5.522, 0.32, 19.358], [5.58, 4.449, 23.268], [9.209, 6.065, 17.768], [3.747, 8.317, 20.518], [3.55, 1.109, 19.687], [7.754, 5.368, 16.72], [5.572, 0.64, 24.783], [7.322, 9.902, 19.169], [3.921, 3.993, 19.139], [7.324, 1.786, 24.368], [5.486, 9.542, 21.083], [9.076, 9.699, 23.258], [8.806, 1.793, 20.176], [9.083, 5.893, 24.789], [3.834, 3.036, 22.779], [3.427, 6.404, 20.37], [3.832, 5.562, 22.976], [2.221, 0.178, 18.28], [7.478, 3.392, 16.547], [5.558, 4.281, 21.097], [7.348, 4.59, 19.204], [9.068, 3.083, 24.743], [7.322, 3.033, 22.782], [2.078, 9.704, 23.252], [9.187, 9.612, 21.126], [0.327, 5.561, 22.975], [3.979, 2.805, 20.702], [4.235, 9.314, 18.655], [0.178, 2.641, 20.665], [9.068, 4.106, 21.2], [0.73, 0.951, 19.693], [3.772, 6.167, 17.927], [5.373, 5.564, 19.197], [5.873, 7.246, 20.097], [0.324, 8.286, 22.775], [7.333, 7.04, 24.367], [9.345, 5.474, 19.624], [7.334, 8.284, 22.777], [3.347, 6.583, 15.556], [2.95, 2.523, 15.779], [8.56, 1.31, 17.391], [1.62, 5.21, 17.342], [2.39, 9.18, 16.676], [3.717, 7.031, 12.532], [2.127, 5.144, 19.292], [2.08, 3.692, 21.028], [8.508, 6.286, 15.08], [6.65, 1.154, 15.767], [0.467, 8.387, 17.237], [1.748, 2.762, 14.977], [0.661, 6.349, 20.148], [9.687, 8.656, 18.864], [7.228, 1.907, 16.918], [6.284, 1.877, 18.184], [9.617, 7.36, 15.086], [4.057, 8.102, 16.678], [5.149, 9.22, 15.615], [0.249, 3.957, 19.226], [0.457, 6.932, 15.702], [5.253, 0.26, 14.357], [1.724, 8.51, 19.009], [4.569, 2.713, 12.044], [9.933, 7.705, 13.612], [9.237, 8.583, 15.92]]}, "structure_after_r2SCAN": {"cell_angstrom": [10.5, 10.5, 30.0], "elements": "O O O O O O Si Si Si O O O Si O Si Si Si Si O O O O O Si O O O Si O O Si O O O Si O O O Si O O Si O O O O O Si Si O Si O O O O O Si O O Si O Si O Si Si Si O O Si O O O O Hf Hf O Hf Hf O O Hf O O O Hf O O O O O O O Hf O Hf O O O O O Hf Hf O O O Hf Hf Hf O Hf O Hf O O O Hf O Hf O O O O O Hf O O O O O Hf O O Hf O Hf O O O Hf O O Hf Hf O O P O O O P Zr O O O Zr O O O P O P Zr O O O Zr O O O O", "tags": "11001100000011010001100001110101101101101100000100001011100001010101011112222112122221212122212121222122211211112112121221211112221211111111221211111111111111111111111111", "positions_angstrom": [[4.047, 5.587, 12.853], [3.849, 4.747, 10.512], [2.245, 6.961, 5.995], [9.739, 0.756, 5.208], [0.096, 1.203, 10.864], [6.772, 10.209, 10.312], [4.377, 3.445, 6.776], [8.325, 4.834, 6.557], [2.793, 5.748, 6.923], [3.972, 4.904, 6.144], [1.731, 2.239, 8.846], [9.006, 8.667, 5.536], [3.814, 1.324, 11.681], [0.61, 9.026, 12.194], [6.05, 4.673, 8.784], [7.438, 0.355, 11.642], [5.438, 9.182, 6.612], [8.047, 7.608, 6.333], [8.058, 1.578, 6.979], [2.368, 1.936, 11.361], [3.62, 7.234, 10.94], [2.16, 9.079, 7.746], [0.265, 2.458, 6.785], [9.608, 6.411, 8.568], [4.755, 3.789, 8.336], [7.052, 3.871, 9.774], [4.69, 8.06, 13.115], [10.386, 10.117, 11.181], [3.973, 8.956, 5.937], [8.826, 4.237, 11.855], [6.451, 1.424, 6.857], [7.483, 1.998, 11.559], [4.321, 1.126, 15.435], [10.213, 9.863, 7.415], [10.078, 4.981, 11.151], [0.576, 3.828, 10.596], [1.187, 9.284, 5.338], [5.612, 6.124, 9.371], [4.635, 4.337, 11.903], [9.506, 5.06, 7.669], [9.382, 5.956, 10.063], [3.298, 4.837, 16.784], [5.422, 9.258, 8.256], [1.712, 4.614, 7.395], [3.032, 2.526, 6.662], [6.487, 8.022, 6.206], [5.645, 2.652, 6.145], [4.021, 6.183, 9.709], [9.346, 2.083, 6.119], [3.34, 6.514, 8.236], [2.411, 8.58, 6.21], [6.914, 4.845, 7.403], [3.9, 0.285, 12.882], [8.411, 7.38, 7.942], [0.409, 9.444, 9.827], [8.872, 10.108, 11.669], [1.178, 2.318, 10.387], [0.404, 7.352, 8.339], [8.251, 6.157, 5.62], [1.647, 2.975, 7.417], [6.047, 0.08, 6.053], [0.71, 7.504, 12.72], [5.942, 1.275, 8.39], [7.414, 3.599, 11.337], [10.173, 9.781, 5.794], [5.544, 0.03, 9.331], [8.738, 3.546, 5.635], [4.344, 0.593, 10.291], [0.667, 8.96, 8.359], [6.249, 4.484, 12.078], [6.662, -0.065, 12.962], [3.924, 3.375, 16.407], [6.472, 5.54, 17.601], [2.33, 3.829, 23.511], [9.328, 3.823, 23.517], [0.579, -0.312, 23.219], [0.584, 6.413, 24.612], [7.654, 7.899, 20.874], [0.449, 6.092, 11.96], [7.582, 4.938, 23.232], [9.46, -0.292, 19.024], [7.582, -0.311, 23.226], [5.833, 5.269, 25.043], [0.563, 2.41, 23.028], [4.08, 1.16, 24.612], [9.004, 6.435, 20.888], [2.329, 0.02, 25.029], [6.076, 1.189, 20.784], [5.827, 2.457, 24.996], [2.351, 8.618, 21.469], [2.339, 7.713, 24.975], [4.098, 7.662, 23.024], [0.575, 1.161, 24.611], [2.297, 7.348, 13.123], [4.089, 6.415, 24.611], [0.47, 9.959, 17.634], [9.334, 7.71, 24.989], [2.876, 1.235, 17.406], [2.335, 5.273, 25.035], [2.322, 2.46, 24.978], [5.834, 9.075, 23.507], [0.521, 7.748, 20.769], [9.33, 0.015, 25.037], [4.083, -0.311, 23.217], [5.839, 7.711, 24.987], [7.549, 2.548, 20.926], [5.704, -0.283, 19.443], [5.833, 3.824, 23.52], [9.389, 5.288, 17.894], [4.061, 7.718, 20.8], [3.747, 0.502, 19.941], [7.955, 4.686, 16.777], [5.825, 0.014, 25.035], [7.53, 9.363, 19.429], [4.185, 3.405, 19.373], [7.578, 1.161, 24.619], [5.739, 8.954, 21.342], [9.33, 9.074, 23.51], [9.027, 1.271, 20.346], [9.337, 5.267, 25.041], [4.088, 2.41, 23.03], [3.673, 5.827, 20.571], [4.086, 4.937, 23.227], [2.354, -0.32, 18.525], [7.469, 2.73, 16.681], [5.785, 3.68, 21.382], [7.568, 3.97, 19.492], [9.321, 2.458, 24.995], [7.576, 2.408, 23.034], [2.332, 9.079, 23.504], [9.406, 9.012, 21.402], [0.58, 4.936, 23.226], [4.226, 2.21, 20.921], [4.473, 8.642, 18.885], [0.417, 2.085, 20.893], [9.354, 3.549, 21.443], [0.912, 0.392, 19.921], [4.036, 5.596, 18.124], [5.629, 4.98, 19.395], [6.129, 6.656, 20.316], [0.578, 7.66, 23.026], [7.586, 6.415, 24.618], [9.571, 4.876, 19.788], [7.588, 7.659, 23.029], [3.539, 6.053, 15.763], [3.183, 1.966, 16.024], [8.554, 0.669, 17.514], [1.889, 4.616, 17.55], [2.544, 8.7, 16.884], [3.727, 7.1, 12.544], [2.376, 4.575, 19.494], [2.327, 3.113, 21.263], [8.707, 5.776, 15.211], [6.933, 0.531, 15.547], [0.634, 7.944, 17.419], [1.994, 2.236, 15.216], [0.886, 5.823, 20.239], [9.848, 8.155, 19.061], [7.262, 1.191, 16.842], [6.147, 0.932, 17.918], [9.754, 6.906, 15.304], [4.213, 7.627, 16.871], [5.242, 8.714, 15.74], [0.505, 3.38, 19.449], [0.609, 6.481, 15.89], [5.246, -0.312, 14.29], [1.832, 8.102, 19.179], [4.513, 2.755, 12.15], [10.053, 7.452, 13.88], [9.308, 8.042, 16.219]]}, "run_times": ["melt and quench of 2 cells with the learned potential PET-MAD, 64 runs (170 atoms): 2,089 to 5,265 s each on 4 vCPUs (AMD EPYC, Intel Xeon).", "r²SCAN relaxation, 128 runs (170 atoms): 126 to 1,198 s each on 16 vCPUs (AMD EPYC, Intel Xeon).", "HSE06 single point, 4 runs (170 atoms): 763 to 935 s each on 16 vCPUs (Intel Xeon)."]}